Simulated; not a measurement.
{"formula": "Rb2K3S3", "space_group": "I4/m", "property": "effective masses", "method": {"name": "r²SCAN+rVV10 without spin–orbit coupling or phonons, as the bare bands' conductivity masses, averaged over each edge's carriers at 300 K", "program": "The DFT code and BoltzTraP2 26.3.1", "known_error": "We have no test on bands as narrow as its holes', whose masses depend strongly on the functional, and whose real carriers often hop as small polarons, while in our tests the electrons' masses of 12 semiconductors were 8% off HSE06's."}, "notes": ["A carrier's mass is the harmonic mean over directions.", "The distance to the next band is the least at one k-point, among the states within 0.1 eV of the edge.", "A density-of-states mass gives the effective density of states at 300 K, and can lie under the conductivity mass where a band isn't parabolic.", "Values are capped at 50 mₑ. A heavier mass is only rough, and the interpolation's noise can make it far too light.", "Coordinates of k are in the reciprocal axes of the conventional cell.", "The remaining notes are on the crystal's structure and ground state.", "The gap in r²SCAN+rVV10 is typically 20 to 30% too narrow, by our tests."], "caution": "Some of these results are doubtful; see the notes after them.", "structure": {"cell": {"a": 12.515, "c": 5.951}, "sites": [["Rb", "8h", 0.086, 0.2152, 0], ["K", "4d", 0, 0.5, 0.25], ["K", "8h", 0.2765, 0.406, 0], ["S", "4e", 0, 0, 0.3208], ["S", "8h", 0.1558, 0.6507, 0]], "relaxed_in": "r²SCAN+rVV10", "starting_structure": "a calculated one, made by putting other elements into a structure from the Materials Project or the Crystallography Open Database and relaxing it with the learned potential PET-OMat"}, "values": {"electron_mass_mₑ": 0.76, "electron_masses_by_direction_mₑ": {"in the ab plane": "over 50", "along c": 0.25}, "electron_density_of_states_mass_mₑ": 5.1, "effective_density_of_conduction_states_at_300_K_per_cm3": 2.9e+20, "conduction_bottom_at": "zone-boundary point k = (0.5, 0, 0.5)", "distance_to_the_next_conduction_band_eV": 2.57, "hole_mass_mₑ": 7.4, "hole_masses_by_direction_mₑ": {"in the ab plane": 9.4, "along c": 5.3}, "hole_density_of_states_mass_mₑ": 6.6, "effective_density_of_valence_states_at_300_K_per_cm3": 4.2e+20, "valence_top_at": "zone-boundary point k = (1, 0, 0)", "distance_to_the_next_valence_band_eV": 0.0}, "ground_state": {"method": "r²SCAN+rVV10", "program": "dft", "energy_above_hull_meV_per_atom": 1, "magnetic_order": "none"}, "notes_on_the_results": {"notes": ["Electrons, whose edge lies at the zone-boundary point k = (0.5, 0, 0.5): 11000 mₑ in the ab plane and 0.25 along c, with a harmonic mean of 0.76. Their density-of-states mass, with all bands and valleys, is 5.07 mₑ. At the edge's own wavevector, the next band lies 2.84 eV higher. Among the states within 0.1 eV of the edge, that vertical distance falls to about 2.57 eV.", "A check of the slopes at some points suggests that the interpolation makes the holes about 8% too heavy."]}, "run_times": {"this_property": ["r²SCAN+rVV10 single point with band energies, 6 runs (16 atoms, 24 k-points): from 11 s (bands at 28 k-points) to 45 s (bands at 320 k-points) on 16 vCPUs, summing to 2.2 min.", "r²SCAN+rVV10 single point with band energies (16 atoms, 24 k-points, bands at 1 k-point): 15 s on 4 vCPUs (Intel Xeon).", "BoltzTraP2, band interpolation and Boltzmann transport (16 atoms, 10 bands, 703 irreducible k-points): 16 s on 4 vCPUs (Intel Xeon).", "Together these used 37 vCPU-minutes."]}}